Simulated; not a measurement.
{"formula": "Ca3Ag6Sn5", "space_group": "Immm", "property": "optical response and colour of a metal", "method": {"name": "r²SCAN", "program": "dft", "known_error": "In our tests on 21 metals, its reflectance near 633 nm missed the measured one by 4 percentage points in the median, but by 19 to 28 in copper, TiN and AuAl₂, and in an earlier test by 38 in VN."}, "notes": ["The spectrum is that of independent particles, without local fields or spin–orbit coupling. The free electrons' damping isn't calculated, but taken as 0.1 eV. The transitions between bands are smeared by 0.1 eV, and their lifetimes, which would smooth peaks and dips, are left out.", "A reflectance is a flat surface's at normal incidence, and the colour is that of its mirror reflection in daylight. They and ε are means over polarisations. The film is free-standing and has that mean ε, and the sunlight is AM1.5G. The sphere is far smaller than the wavelength, and a value for a range is a mean over photon energy. The dip is the lowest clear local minimum from 390 to 750 nm, and its place is only rough.", "r²SCAN puts the filled d bands of Ag too high, so any transitions from them begin too low, in a true metal by some tenths of an eV.", "The lowest plasmon is taken as the first energy at which ε₁ rises through zero with an ε₂ under 2, or under 5 if that zero is sharp. The strongest peak of energy loss can lie far higher. Over 8 eV ε₁ often grazes zero, so the plasmon can be many eV wide, and another zero could have counted. Its energy hasn't been tested against measurement.", "The remaining notes are on the crystal's structure and ground state.", "r²SCAN puts grey tin, the reference for Sn, about 0.1 eV per atom too far below white tin, the metal (against the real difference in Mehl et al., arXiv:2010.07168). So a metal's formation energy can be about 0.1 eV too high for each Sn atom, as our fit to measured intermetallics also finds, with a wide scatter. That changes its energy above the hull only where elemental Sn is a competing phase."], "structure": {"cell": {"a": 4.663, "b": 10.197, "c": 13.647}, "sites": [["Ca", "2a", 0, 0, 0], ["Ca", "4i", 0, 0, 0.3043], ["Ag", "4h", 0, 0.1875, 0.5], ["Ag", "8l", 0, 0.2817, 0.131], ["Sn", "2d", 0.5, 0, 0.5], ["Sn", "8l", 0, 0.3584, 0.335]], "relaxed_in": "r²SCAN", "starting_structure": "a calculated one from the Alexandria database"}, "values": {"unscreened_plasma_energy_of_free_electrons_eV": 4.24, "least_unscreened_plasma_energy_over_polarisations_eV": 3.33, "polarisation_of_plasmon_and_onset": "along b", "lowest_plasmon_eV": 11.3, "interband_onset_eV": null, "reflectance_percent": {"450 nm": 53, "550 nm": 58, "633 nm": 55, "650 nm": 55}, "permittivity_at_633_nm": {"ε1": -0.49, "ε2": 22}, "dip_in_reflectance": {"wavelength_nm": 450, "reflectance_percent": 53}, "interband_ε2": {"0.5 eV": 41, "0.75 eV": 29, "1 eV": 21, "1.25 eV": 20, "1.5 eV": 19, "2 eV": 21, "3 eV": 14, "5 eV": 5.8}, "plasmonic_quality_−ε1/ε2_at_633_nm": 0.02, "colour_CIELAB": {"L*": 80, "a*": -3, "b*": 2, "C*": 4}, "sunlight_absorbed_by_an_opaque_piece_percent": 43, "daylight_through_a_10_nm_film_percent": 23, "width_of_hyperbolic_range_eV": 0.0, "absorption_of_a_small_sphere_in_water_um2_per_um3": {"400 to 700 nm": 14, "700 to 1350 nm": 6.3}, "mean_interband_ε2_from_800_to_2500_nm": 25}, "ground_state": {"method": "r²SCAN", "program": "dft", "energy_above_hull_meV_per_atom": 11, "magnetic_order": "none"}, "notes_on_the_results": {"notes": ["The free electrons' plasma energy is 4.24 eV (4.0 along a, 5.2 along b and 3.3 along c). The plasmon is given for light polarised along b, where the crystal conducts best. That polarisation's ε₁ first rises through zero at 1.41 eV, but with an ε₂ of 24 that is too damped to count as a plasmon. The lowest zero that is sharp, or has little loss, is the plasmon at 11.30 eV.", "For light polarised along b, the ε₂ of the transitions between bands is already over 1 at 0.3 eV, the lowest energy that is looked at, so no onset is given. A clear window, in which it stays under 1 just above the plasmon, is looked for only where the plasmon lies under 5 eV.", "At 633 nm, by axis, ε is 4.3 + 14i along a, −13 + 27i along b and 7.4 + 23i along c. Depending on the polarisation, it reflects 43% along a, 68% along b and 52% along c, a contrast of 25 points.", "The absorption of a small sphere of it in water has no strong, clear peak between 0.5 and 5 eV, but rises to 92 μm² per μm³ by 5 eV. The sphere's plasmon needs ε₁ near −3.5 and a small ε₂.", "From 1.59 eV to 3.18 eV, ε₁ is negative for one polarisation and positive for another, and that is the widest of several such stretches. But to count as hyperbolic it has to be larger in size than ε₂ in both, and no such range is 0.05 eV wide. Within that stretch it comes nearest at 2.16 eV, where ε is 7.4 + 15i along a, −14 + 20i along b and 3.6 + 24i along c."]}, "run_times": {"this_property": ["r²SCAN single point with independent-particle optics (14 atoms, 288 k-points, 144-point k-mesh for the optics, 215 bands, k·p interpolation between the k-points): 60 s on 16 vCPUs (AMD EPYC)."]}}